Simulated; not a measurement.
{"step": "Si–H → bare Si + H in a nearby bond, in a cell of charge +1", "site": "a dangling bond on Si, backed by three Si (a model of the Pb1 centre)", "place": "1.0 Å into the Si from interface 1, Si(001) under SiO₂", "stack": "SiO₂ on Si(001) (model 3)", "series": ["H that leaves one passivated site, to end in a nearby bond (at H109, a dangling bond on Si, backed by three Si (a model of the Pb1 centre)) in a stack of SiO₂ on Si(001) (model 3), by the charge", "the step X–H → bare X + H in a nearby bond, in a cell of charge +1 (X is the site's own atom), at the dangling bonds in a stack of SiO₂ on Si(001) (model 3)", "X–H → bare X + H in a nearby bond, in a cell of charge +1 (X is the site's own atom), at the dangling bond that H109 leaves in a stack of SiO₂ on Si(001) (model 3), and in stacks of the same bonding, by the channel's share of Ge"], "model": "The clean cell has 208 atoms and is 10.9 × 10.9 Å in the plane. It repeats 18 Å of Si and 12 Å of amorphous SiO₂, with no vacuum. In the plane the Si has r²SCAN's lattice constant (a = 5.444 Å). The film is one small, fully bonded network of about 2.2 g/cm³, which stands in for the glass. The channel's atoms with one, two and three bonds to O number 2, 5 and 2 at interface 1, and 2, 5 and 0 at interface 2. The cell is one of 48 networks that were annealed by switching bonds under a model of springs, with six H atoms on chosen sorts of site. The learned potential PET-MAD relaxed the lowest, and r²SCAN chose among eight for a low energy, a clean gap, a small field in the channel and a usual density. The cell was aged until 47 anneals and pushes with PET-MAD proposed nothing that r²SCAN put 0.01 eV lower. r²SCAN then relaxed its atoms and its period. A real interface has many local structures, and this is only one. The disorder of so small a cell leaves a built-in field of about 0.5 V/nm in the film, in HSE06, which shifts its levels with depth.", "method": "Plane-wave PAW DFT in our DFT code, with waves that fade out about a cutoff of 510 eV and end at 561, the one k-point (¼, ¼, ¼) and 0.01 eV of Gaussian smearing. A model of springs sketched routes for this step, with its possible partners and the sides from which they meet. A learned potential followed those, and proposed 4 routes. The meta-GGA r²SCAN took a single point at each one's top, and relaxed the ends of each, with all atoms free in a fixed lattice. It ran a climbing-image nudged elastic band of five inner images on 2 of them, and the one with about the lowest top is given, with a preference for the named bonds and for low ends. The screened hybrid HSE06 then relaxed that route's ends and band again. The values in the double range-separated hybrid HISS are single points on HSE06's structures. A charge's periodic images are removed by this study's own solution of Komsa and Pasquarello's model for layered dielectrics. A band edge is the bulk's in the same functional, lined up by the potential in its layer. Every functional's start, top and end were solved with a search for lower electronic states. This is one step at one site of one model, and another mechanism can be lower. The energies have no vibrations, tunnelling or temperature.", "known_errors": "Against 10 measured activation energies of H₂'s reaction with dangling bonds and of the H's loss, with zero-point terms, HSE06 was 0.35 eV off on average (16% of their size). That missed our marks, but beat predicting no change between like cases. The others' mean misses were: HISS 0.36 eV (17%), r²SCAN 0.39 eV (18%). At the Si and Ge of a channel, its barriers counted from H₂ in the gas were on average 0.33 eV too low (21%), and its energies to free an H atom 0.48 eV too high (18%). Some of the measured barriers count from H₂ dissolved in the oxide, which could move that first error by 0.1 eV (6%) either way. Those are all in Si, SiGe, SiC or SiO₂, and no other material's, passivant's or step's energy was checked. This stack's HSE06 barrier for holes from Si into amorphous SiO₂, as a mean over its interfaces, is 0.69 eV (15%) under the median of 4 laboratories' measurements. This stack's HSE06 barrier for electrons from the valence edge of Si into amorphous SiO₂, as a mean over its interfaces, is 0.55 eV (13%) under the median of 2 laboratories' measurements. In 162 cases drawn at random, a wider search from another seed found a top over 0.1 eV lower in r²SCAN for 11, by up to 1.05 eV (65% of its barrier). In 124 cases, VASP's r²SCAN barrier on the same structures differed by 0.01 eV on average (0.9%).", "notes": ["In HSE06, HISS and r²SCAN the start has a hole in the stack's own bands, or on atoms further from the site. Its energy then may depend on this thin cell, so no barrier or reaction energy uses it."], "conventions": "The reaction energy is the end's less the start's. Each is this route's own local minimum, with the reactants or the products side by side, and their lowest form can lie well under it. Atoms keep their numbers in the clean stack, but for added ones and the site's own H, which follow those, and z runs across the layers. Each near atom is given in one periodic image, so a bond may cross the cell's edge. An IAO charge is an atom's charge in our DFT code's intrinsic atomic orbitals. This thin cell's gap is wider than the bulk's, so it can hold a carrier on atoms that it would leave in a thick layer.", "bonds_in_HSE06": {"broken": ["Si91–Si99", "Si102–H209"], "formed": ["Si91–H209", "Si99–H209"]}, "reverse_barrier_eV": {"HSE06": 0.51, "HISS": 0.64, "r²SCAN": 0.5}, "eV over the neutral passivated site alone and a hole at the valence edge of Si": {"top": {"HSE06": 2.2, "HISS": 2.2, "r²SCAN": 2.31}, "end": {"HSE06": 1.68, "HISS": 1.57, "r²SCAN": 1.81}}, "paths": {"HSE06": {"distance_along_it_angstrom": [0.0, 0.61, 1.33, 1.99, 2.62, 3.36, 4.01], "uncorrected_energy_eV": [0.0, 0.12, 0.79, 1.52, 1.91, 1.49, 1.39], "lengths_angstrom": {"Si91–Si99": [2.36, 2.36, 2.38, 2.39, 2.55, 2.95, 3.16], "Si91–H209": [3.21, 2.96, 2.4, 1.8, 1.56, 1.58, 1.58], "Si99–H209": [4.09, 3.69, 3.09, 2.65, 2.08, 1.64, 1.61], "Si102–H209": [1.47, 1.47, 1.48, 1.58, 2.02, 2.67, 2.99]}}, "r²SCAN": {"distance_along_it_angstrom": [0.0, 0.68, 1.29, 1.93, 2.6, 3.34, 4.02], "uncorrected_energy_eV": [0.0, 0.15, 0.69, 1.61, 2.01, 1.62, 1.51], "lengths_angstrom": {"Si91–Si99": [2.36, 2.36, 2.38, 2.39, 2.55, 2.95, 3.17], "Si91–H209": [3.22, 2.95, 2.47, 1.85, 1.57, 1.58, 1.58], "Si99–H209": [4.11, 3.63, 3.11, 2.68, 2.07, 1.65, 1.61], "Si102–H209": [1.47, 1.47, 1.47, 1.55, 2.03, 2.67, 3.02]}}}, "hydrogen's_vibrations_in_r²SCAN": {"moving_atoms_with_all_others_held": ["H209"], "harmonic_modes_per_cm": {"start": [601, 662, 2256], "top": ["637i", 635, 1784], "end": [521, 629, 2076]}, "zero_point_energy_to_add_eV": {"barrier": {"H": -0.068, "D": -0.048}, "reverse_barrier": {"H": -0.05, "D": -0.035}, "reaction_energy": {"H": -0.018, "D": -0.013}}}, "rates": {"about": "Estimates as (kT/h) exp(−barrier/kT), with any zero-point term above, and with no entropy or tunnelling. They are for atoms that already lie as at that end, so the supply of a reactant isn't in them. A barrier under 0.15 eV has none, nor has a path with no top between its ends, or an end that is held or that lies over a dip. The isotope ratio is from the harmonic partition functions of the modes above. An error of 0.1 eV is a factor of 18 at 125 °C, and of 6 at 400 °C.", "reverse at 125 °C": {"log10_per_second": {"HSE06": 7.1, "HISS": 5.5, "r²SCAN": 7.2}, "spread_in_decades": 1.7, "rate_over_that_with_D_for_every_moving_H": 1.8}, "reverse at 400 °C": {"log10_per_second": {"HSE06": 9.7, "HISS": 8.7, "r²SCAN": 9.8}, "spread_in_decades": 1.1, "rate_over_that_with_D_for_every_moving_H": 1.6}}, "electrons_in_HSE06": {"gap of Si, eV": 1.13, "start": {"iao_charges": {"H209": -0.06, "Si102": 0.0, "Si91": -0.11, "Si99": 1.1}, "hirshfeld_spins": {"Si25": 0.02, "Si22": 0.02, "Si5": 0.02, "Si8": 0.02}}, "top": {"iao_charges": {"H209": 0.04, "Si102": -0.06, "Si91": 0.02, "Si99": 1.15}, "hirshfeld_spins": {"Si102": 0.55}, "localised orbitals over the valence edge of Si": [{"eV": -0.75, "spin": "up", "filling": 1.0, "largest_shares": {"Si102": 0.18, "Si86": 0.04, "Si94": 0.03, "Si91": 0.03}}, {"eV": 0.75, "spin": "down", "filling": 0.0, "largest_shares": {"Si102": 0.35, "Si91": 0.08, "H209": 0.06, "Si81": 0.06}}]}, "end": {"iao_charges": {"H209": -0.18, "Si102": -0.09, "Si91": 0.2, "Si99": 1.31}, "hirshfeld_spins": {"Si102": 0.56}, "localised orbitals over the valence edge of Si": [{"eV": 0.73, "spin": "down", "filling": 0.0, "largest_shares": {"Si102": 0.4, "Si91": 0.09}}]}}, "ends_in_HSE06": {"start": [{"atom": "H209", "bonds_angstrom": {"Si102": 1.472}}, {"atom": "Si102", "bonds_angstrom": {"H209": 1.472, "Si91": 2.33, "Si97": 2.336, "Si94": 2.343}, "bond_angles_degrees": [101.2, 108.5, 109.7, 110.7, 113.0, 113.2]}, {"atom": "Si91", "bonds_angstrom": {"Si102": 2.33, "Si81": 2.333, "Si99": 2.356, "Si88": 2.369}, "bond_angles_degrees": [96.6, 102.8, 111.9, 112.7, 113.9, 116.8]}, {"atom": "Si99", "bonds_angstrom": {"O190": 1.622, "O208": 1.636, "Si92": 2.351, "Si91": 2.356}, "bond_angles_degrees": [105.0, 108.0, 108.2, 110.0, 112.8, 112.9]}], "end": [{"atom": "H209", "bonds_angstrom": {"Si91": 1.576, "Si99": 1.609}, "bond_angles_degrees": [165.8]}, {"atom": "Si102", "bonds_angstrom": {"Si91": 2.292, "Si94": 2.311, "Si97": 2.348}, "bond_angles_degrees": [103.2, 109.1, 110.0]}, {"atom": "Si91", "bonds_angstrom": {"H209": 1.576, "Si102": 2.292, "Si81": 2.318, "Si88": 2.337}, "bond_angles_degrees": [99.7, 100.2, 103.2, 105.3, 120.0, 123.9]}, {"atom": "Si99", "bonds_angstrom": {"O190": 1.594, "O208": 1.6, "H209": 1.609, "Si92": 2.317}, "bond_angles_degrees": [94.4, 104.4, 105.2, 113.1, 113.2, 122.6]}]}, "near_atoms_in_HSE06_angstrom": {"start": {"H209": [-1.45, -1.24, 1.16], "Si91": [-0.04, 0.1, -1.38], "Si102": [-1.04, -1.64, -0.19], "Si99": [1.53, 1.27, -0.07], "O190": [0.8, 1.92, 1.22], "O191": [-1.59, 1.15, 1.99], "O208": [2.75, 0.32, 0.45], "Si131": [-0.53, 2.39, 1.99], "Si97": [0.56, -3.28, 0.28], "Si81": [1.3, -1.23, -2.74], "O108": [2.07, -2.68, 0.28], "Si88": [-1.49, 1.51, -2.63], "Si125": [-3.16, 0.73, 2.18], "Si98": [3.96, -0.66, -0.1], "O152": [-3.6, -0.83, 1.94], "Si94": [-2.77, -2.61, -1.44], "Si92": [2.56, 2.89, -1.44], "O197": [0.03, -4.05, 1.59], "O107": [0.79, -4.4, -0.86], "O177": [0.41, -2.68, 3.73], "Si73": [-0.09, -2.58, -4.1], "Si80": [-2.82, 0.17, -4.04], "Si84": [4.02, 1.6, -2.76], "Si86": [-1.55, -3.97, -2.9], "Si123": [-4.84, -1.88, 1.92], "O171": [-4.4, -3.28, 1.24], "Si100": [3.75, 4.34, -0.07]}, "top, those over 0.1 Å from the start": {"H209": [0.0, 0.0, 0.0], "Si91": [-0.07, 0.11, -1.56], "Si102": [-1.1, -1.67, -0.3], "O152": [-3.5, -0.89, 1.9]}, "end, those over 0.1 Å from the start": {"H209": [0.61, 0.7, -0.61], "Si91": [-0.3, -0.09, -1.63], "Si102": [-1.18, -1.66, -0.21], "Si99": [1.81, 1.48, 0.13], "O190": [0.9, 1.96, 1.35], "O208": [2.86, 0.34, 0.54], "O108": [1.97, -2.58, 0.3], "Si88": [-1.57, 1.54, -2.72], "O152": [-3.48, -0.9, 1.91]}}, "other_routes_in_r²SCAN": ["Its top lies 0.04 eV over the given one's."], "run_times": ["r²SCAN relaxation in our DFT code (208 atoms): 37 s on 16 vCPUs (AMD EPYC).", "r²SCAN single point with a search for lower states in our DFT code, 4 runs (208 atoms): 67 to 173 s each on 16 vCPUs (AMD EPYC).", "sketches of the reaction's routes from a model of springs: 3 s on 2 vCPUs (AMD EPYC).", "searches for saddles and their ends with a learned potential, and not DFT (208 atoms): 18 s on one shared H100.", "r²SCAN single point in our DFT code, 4 runs (208 atoms): 43 to 49 s each on 16 vCPUs (AMD EPYC).", "r²SCAN relaxation of a reaction's end in our DFT code, 8 runs (208 atoms): 98 to 180 s each on 16 vCPUs (AMD EPYC, Intel Xeon).", "r²SCAN elastic band in our DFT code, 2 runs (208 atoms): 1,175 to 1,610 s each on 16 vCPUs (AMD EPYC).", "HSE06 relaxation in our DFT code (208 atoms): 17 s on one H200.", "HSE06 single point with a search for lower states in our DFT code (208 atoms): 27 s on one H200.", "HSE06 relaxation of a reaction's end in our DFT code, 2 runs (208 atoms): 311 to 379 s each on 16 vCPUs (AMD EPYC).", "HSE06 elastic band in our DFT code (208 atoms): 3,748 s on 32 vCPUs (Intel Xeon).", "HSE06 single point with a search for lower states in our DFT code, 3 runs (208 atoms): 29 to 30 s each on one H100.", "HISS single point with a search for lower states in our DFT code, 3 runs (208 atoms): 40 to 41 s each on one H100.", "HISS single point with a search for lower states in our DFT code (208 atoms): 50 s on one H200.", "r²SCAN displacements of hydrogen in our DFT code, 3 runs (208 atoms): 181 to 479 s each on 16 vCPUs (AMD EPYC, Intel Xeon)."]}